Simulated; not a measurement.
{"formula": "PdIn4", "space_group": "I4/mmm", "property": "orbital make-up of the electronic states", "method": {"name": "r²SCAN, with Löwdin's projections of the states", "program": "our DFT code", "known_error": "In our tests on 61 crystals, our DFT code and VASP agreed within 0.05 eV on a centre and 1 point on a share nine times in ten, but another choice of orbitals often changes a share by 10 to 60% of itself, and typically moves a centre by 0.1 eV, or by 0.3 for an early metal's d and 0.7 for a metal's p."}, "notes": ["Our DFT code projects the states on free atoms' orbitals, made orthogonal by Löwdin's method, and our own script averages over energy, so counts and shares are approximate.", "A shell's centre is the mean energy of the middle 80% of its filled states, over all its element's atoms, and its marks are the means around their 10% and 90% points. Its count includes its share of the bonds, so a formally empty shell has one too.", "Energies are from the Fermi level, and states are counted down to −12 eV, or −17 for In 5s and In 5p. A shell may have gaps between its marks, so its centre is a mean and needn't be a level. Weight in a distant band can pull a mark far out, and the centre too.", "Densities of states are of both spins, and are converged to about 5%, except beside narrow peaks and in dips. Those at the Fermi level are averaged over about 0.1 eV, so beside a steep edge they take in its tail.", "The rest of the states lies in shells that aren't named, such as most elements' outer s, or in no orbital, as between the atoms. Most metals' empty p shells aren't projected on, so their neighbours' counts and shares take in part of that weight.", "These states are calculated without spin–orbit coupling, which would split In 5p."], "values": {"filled_shells": {"Pd 4d": {"electrons_per_atom": 9.3, "centre_eV": -3.48, "lower_mark_eV": -4.8, "upper_mark_eV": -2.1}, "In 5s": {"electrons_per_atom": 1.1, "centre_eV": -5.32, "lower_mark_eV": -8.2, "upper_mark_eV": -1.4}, "In 5p": {"electrons_per_atom": 1.9, "centre_eV": -2.97, "lower_mark_eV": -7.1, "upper_mark_eV": -0.4}}, "states_at_the_fermi_level_per_eV_per_atom": 0.43, "mean_states_per_eV_per_atom_in_ranges_from_the_fermi_level": {"−1.5 to 0 eV": 0.48, "−0.3 to 0 eV": 0.48, "0 to 0.3 eV": 0.39, "0 to 1.5 eV": 0.38}, "shares_at_the_fermi_level_percent": {"In 5p": 78, "In 5s": 12, "Pd 4d": 7, "the rest": 3}, "states_at_the_fermi_level_per_eV_per_atom_of_its_element": {"Pd 4d": 0.15, "In 5s": 0.066, "In 5p": 0.42}}, "structure": {"cell": {"a": 4.443, "c": 12.443}, "sites": [["Pd", "2a", 0, 0, 0], ["In", "8g", 0, 0.5, 0.1315]], "relaxed_in": "r²SCAN", "starting_structure": "a calculated one from the Alexandria database"}, "ground_state": {"method": "r²SCAN", "program": "our DFT code", "energy_above_hull_meV_per_atom": 46, "magnetic_order": "none"}, "notes_on_the_results": {"notes": ["Within 1.5 eV of the Fermi level the density of states, per eV and atom and averaged over about 0.1 eV, is highest (0.52) at −0.35 eV. Within 1.5 eV of the Fermi level it is lowest (0.29) at +0.90 eV.", "The remaining notes are on the crystal's structure and ground state.", "The crystal's relaxation began in space group Ccce with 10 atoms in the primitive cell, and ended within 0.03 Å of the higher symmetry of space group I4/mmm."]}, "run_times": {"this_property": ["Our DFT code, r²SCAN single point with density of states (5 atoms, 9×9×9 k-mesh, 16×16×16 k-mesh for the density of states): 14 s on 16 vCPUs (Intel Xeon)."]}}